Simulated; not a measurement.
{"formula": "In2Ga5Al", "space_group": "P-1", "property": "orbital make-up of the electronic states", "method": {"name": "r²SCAN, with Löwdin's projections of the states", "program": "our DFT code", "known_error": "In our tests on 61 crystals, our DFT code and VASP agreed within 0.05 eV on a centre and 1 point on a share nine times in ten, but another choice of orbitals often changes a share by 10 to 60% of itself, and typically moves a centre by 0.1 eV, or by 0.3 for an early metal's d and 0.7 for a metal's p."}, "notes": ["Our DFT code projects the states on free atoms' orbitals, made orthogonal by Löwdin's method, and our own script averages over energy, so counts and shares are approximate.", "A shell's centre is the mean energy of the middle 80% of its filled states, over all its element's atoms, and its marks are the means around their 10% and 90% points. Its count includes its share of the bonds, so a formally empty shell has one too.", "Energies are from the Fermi level, and states are counted down to −17 eV. A shell may have gaps between its marks, so its centre is a mean and needn't be a level. Weight in a distant band can pull a mark far out, and the centre too.", "Densities of states are of both spins, and are converged to about 5%, except beside narrow peaks and in dips. Those at the Fermi level are averaged over about 0.1 eV, so beside a steep edge they take in its tail.", "The rest of the states lies in shells that aren't named, such as most elements' outer s, or in no orbital, as between the atoms.", "These states are calculated without spin–orbit coupling, which would split In 5p."], "values": {"filled_shells": {"In 5s": {"electrons_per_atom": 1.2, "centre_eV": -4.77, "lower_mark_eV": -8.9, "upper_mark_eV": -1.1}, "In 5p": {"electrons_per_atom": 1.6, "centre_eV": -3.9, "lower_mark_eV": -8.8, "upper_mark_eV": -0.7}, "Ga 4s": {"electrons_per_atom": 1.2, "centre_eV": -5.75, "lower_mark_eV": -9.8, "upper_mark_eV": -1.5}, "Ga 4p": {"electrons_per_atom": 1.9, "centre_eV": -3.73, "lower_mark_eV": -8.5, "upper_mark_eV": -0.7}, "Al 3p": {"electrons_per_atom": 1.9, "centre_eV": -4.33, "lower_mark_eV": -9.0, "upper_mark_eV": -0.8}}, "states_at_the_fermi_level_per_eV_per_atom": 0.34, "mean_states_per_eV_per_atom_in_ranges_from_the_fermi_level": {"−1.5 to 0 eV": 0.38, "−0.3 to 0 eV": 0.35, "0 to 0.3 eV": 0.36, "0 to 1.5 eV": 0.39}, "shares_at_the_fermi_level_percent": {"Ga 4p": 50, "In 5p": 17, "Ga 4s": 13, "In 5s": 8, "Al 3p": 7, "the rest": 5}, "states_at_the_fermi_level_per_eV_per_atom_of_its_element": {"In 5s": 0.1, "In 5p": 0.23, "Ga 4s": 0.072, "Ga 4p": 0.27, "Al 3p": 0.2}}, "structure": {"cell": {"a": 4.397, "b": 6.038, "c": 6.588, "alpha": 81.88, "beta": 76.18, "gamma": 76.08}, "sites": [["In", "2i", 0.2531, 0.4889, 0.7498], ["Ga", "1a", 0, 0, 0], ["Ga", "2i", 0.1148, 0.7936, 0.377], ["Ga", "2i", 0.3752, 0.214, 0.1328], ["Al", "1f", 0.5, 0, 0.5]], "relaxed_in": "r²SCAN", "starting_structure": "a calculated one from the Alexandria database"}, "ground_state": {"method": "r²SCAN", "program": "our DFT code", "energy_above_hull_meV_per_atom": 96, "magnetic_order": "none"}, "notes_on_the_results": {"notes": ["Within 1.5 eV of the Fermi level the density of states, per eV and atom and averaged over about 0.1 eV, is highest (0.46) at the upper end of that range. Within 1.5 eV of the Fermi level it is lowest (0.34) at the Fermi level."]}, "run_times": {"this_property": ["Our DFT code, r²SCAN single point with density of states (8 atoms, 324 k-points, 1,936-point k-mesh for the density of states): 43 s on 16 vCPUs (AMD EPYC)."]}}